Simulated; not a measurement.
{"reaction": "[Hf(OH)₂(H₂O)₆]²⁺ + C₂H₆O₂ ⇌ [Hf(C₂H₅O₂)(OH)(H₂O)₆]²⁺ + H₂O", "what": "Exchange of hydroxide, oxide or water for C₂H₆O₂, to give Hf(IV) with 1 × ethylene glycol, at a net charge of +2", "ligand": {"name": "ethylene glycol", "as_a_neutral_molecule": "C₂H₆O₂", "SMILES_without_its_movable_protons,_and_with_its_donors_numbered": "[O-:1]CC[O-:2]"}, "about": "An equilibrium in water at 25 °C and infinite dilution, of the sort that decides what wet etches, cleans and polishes dissolve and keep in solution. A complex here has one central atom, and is given in its lowest form found, with whatever number of bound waters that has. Ions and ligands are crossed to fill series, so many of these species would really precipitate, polymerise or react further, or form too slowly to be seen, and none of that is considered.", "series": ["Exchange of hydroxide, oxide or water for C₂H₆O₂, to give M(IV) with 1 × ethylene glycol, at a net charge of +2", "Exchange of hydroxide, oxide or water for L, with a charge of 0, to give Hf(IV) with 1 × L, at a net charge of +2", "Exchange of hydroxide, oxide or water for C₂H₆O₂, to give Hf(IV) with n × ethylene glycol, at a net charge of +2", "Exchange of hydroxide, oxide or water for C₂H₆O₂, to give Hf(IV) with 1 × ethylene glycol, at a net charge of q"], "method": {"solvent": "There are two models of the water, both inside a continuum. The fuller one gives each solute 12 explicit outer waters, beyond any that are bound to its centre. The other has no outer waters. The continuum has no hydrogen bonds, and hydrates small or highly charged ions too weakly, so without outer waters a reaction that neutralises charge is often too favourable by many powers of ten.", "structures": "The learned potential OrbMol-v2, with a cheap continuum and corrections from DFT, searched the number of bound waters, the donors, the protons' places, the shape and the conformation. The lowest forms were then relaxed in B3LYP-D4 by PySCF, in C-PCM water with SMD's radii, with def2-SVP on H to F, def2-TZVP on heavier atoms (less the main groups' f functions), and diffuse functions on N, chalcogens and halogens. They were ranked by their free energy in ωB97M-V, the main method, less 8 kJ/mol for each bound water, which is our estimate of its gain from outer waters. The lowest was given outer waters, as were any close second and any likely form with one or two more bound waters, which may last only among outer ones. The lowest of those was then taken, by that method and the potential's vibrations, or by DFT's own where those were in doubt. It's used in every method. The model with no outer waters uses the form from which that cluster was begun, which needn't be its own lowest. Except under its clusters, a species is described below as it is with no outer waters.", "outer_waters": "The learned potential searched about 250 arrangements of the outer waters on that form, and B3LYP-D4 relaxed the whole of the likeliest cluster in which the solute keeps its protons and ligands. Its vibrations are from one-sided differences of DFT's forces, less the potential's estimate of their anharmonic error. A solute X has the chemical potential of X(H₂O)₁₂, less that of (H₂O)₁₂ at a twelfth of the liquid's concentration. One minimum so stands for the liquid's many arrangements. Bound waters may come off as it relaxes, which leaves more than 12 outer ones, and those further ones are subtracted at water's own chemical potential. The solute's conformation isn't searched again among the waters, so it may keep an inner hydrogen bond that they would really open. A free ligand, or an ion with only water's ligands, usually has the mean of two or three independent searches. Any CCSD(T) value with outer waters is ωB97M-V's, plus what CCSD(T) changes in the reaction without them, in which each proton is for this counted as H₃O⁺ less H₂O. There is none if a species has another form among the waters.", "free_energies": "All methods share the terms for nuclear motion: a rigid rotor with B3LYP-D4's unscaled harmonic vibrations, from differences of its forces, with Grimme's free-rotor entropy for modes under about 100 cm⁻¹. Small imaginary wavenumbers, which waters' nearly free turns often give, count as real. The terms include the spin's multiplicity and the symmetry number, which for a complex and its clusters is that of its donors on the nearest ideal polyhedron, halved if it's chiral and its ligand isn't. A linear complex has the whole molecule's, if that is larger. Other forms, conformers and orbital degeneracy aren't counted. Solutes are at 1 mol/L, and water is the pure liquid.", "stand_ins": "So it searched again, with a closed-shell element standing in for the centre, for the outer waters of [Hf(OH)₂(H₂O)₆]²⁺, and for the outer waters of [Hf(C₂H₅O₂)(OH)(H₂O)₆]²⁺. DFT relaxed both results with the real element, and the second was taken if it was clearly lower or a new form.", "energies": "Final energies are single points by PySCF, in the def2-TZVPD basis with density fitting, in SMD's continuum of water at 25 °C, with SMD18's radii for Br and I and at least 2 Å for each metal. Elements past Kr have def2's scalar-relativistic core potentials, and there is no other relativity, no spin–orbit coupling and no counterpoise correction. The second continuum is C-PCM, with 1.2 times the van der Waals radii (1.32 Å for H, and at least 2.4 Å for metals) and no surface tensions. The values in a vacuum are on the same structures. There most ions with two or more negative charges don't bind their last electrons, which only the basis holds in. CCSD(T) is a composite estimate of its basis limit in a vacuum, with ωB97M-V's solvation energy added: Hartree–Fock in quadruple zeta, MP2's correlation extrapolated from triple and quadruple zeta (both by PySCF), and Psi4's DLPNO-CCSD(T) less its local MP2 in triple zeta, with its normal cut-offs, but for a tight one on pairs and looser ones on triples. The bases are jun-cc-pV(n+d)Z for H, B to F and Al to Cl, cc-pwCVnZ for the d block, and aug-cc-pwCVnZ less its highest diffuse shell for the heavier p block, with core potentials from Cu on. The d block's outer cores and the heavier p block's d shells are correlated, and other cores are frozen. On 14 small reactions of ours, the local approximation was 0.014 eV (0.6% of their mean size) from canonical CCSD(T) on average, and at most 0.04 eV (3%), and bound every complex a little too weakly.", "water": "With outer waters, a water molecule's chemical potential is the step from (H₂O)₁₂ to (H₂O)₁₃, by the means of about 16 searches of each. Without them, it's that of one molecule in the continuum, at 55.34 mol/L.", "properties": "Charges, spins and Wiberg's bond orders are of ωB97M-V's orbitals in SMD, in intrinsic atomic orbitals that are built on the free atoms' Hartree–Fock orbitals. The frontier levels are that calculation's too, where the lowest empty one is often a diffuse state, and the dipole is about the centre of mass.", "tests": "Of 464 species that were searched again with twice the starts, 13 came out over 14 kJ/mol lower with outer waters, which is 2.5 powers of ten in a constant, and 13 as much higher. The largest fall was 25 kJ/mol. Of 925 searches of outer waters on ions that had several, 1 ended over 25 kJ/mol above their middle one, or the lower of two. Such a stray is left out, but wouldn't be noticed in a complex with a ligand, which nearly always has only one. In 189 reactions with no outer waters, ωB97M-V/def2-QZVPPD was 2.9 kJ/mol from the main method on average (4.2% of their free energies' mean size). In 189 reactions with no outer waters, ωB97M-V by Psi4 was 0.9 kJ/mol from the main method on average (1.3% of their free energies' mean size).", "runs": "The runs below include those on rival forms, whose warnings needn't apply to the forms that are used."}, "results": [{"model": "with 12 outer waters", "equation": "[Hf(OH)₂(H₂O)₆]²⁺ + C₂H₆O₂ ⇌ [Hf(C₂H₅O₂)(OH)(H₂O)₆]²⁺ + H₂O", "known_error": "We found too few measured constants of this sort to check it. As a rough guide, this is the check of our binding constants. Against 553 binding constants that were measured, or follow from measured constants, ωB97M-V's values with 12 outer waters were 2.5 powers of ten off on average (50% of their mean size), with a mean error of +1.8.", "scatter": "Independent searches of one solute's outer waters scatter by about 6 kJ/mol, which here is a standard deviation of about 1.4 in the value.", "log₁₀ K of exchange": {"ωB97M-V": 0.8, "PBE0-D3(BJ)": 1.0, "r²SCAN-D4": 0.1, "CCSD(T)": 1.0}, "agreement": "The 4 methods agree in sign, and span 0.9. They share the structures and the model of the water, whose errors aren't in that spread."}, {"model": "with no outer waters", "equation": "[Hf(OH)₂(H₂O)₆]²⁺ + C₂H₆O₂ ⇌ [Hf(C₂H₅O₂)(OH)(H₂O)₆]²⁺ + H₂O", "known_error": "We found too few measured constants of this sort to check it. As a rough guide, this is the check of our binding constants. Against 553 binding constants that were measured, or follow from measured constants, ωB97M-V's values with no outer waters were 9.3 powers of ten off on average (185% of their mean size), with a mean error of +9.3.", "log₁₀ K of exchange": {"ωB97M-V": 0.2, "PBE0-D3(BJ)": 0.7, "r²SCAN-D4": 0.5, "LC-ωPBE-D3(BJ)": 0.2, "CCSD(T)": 0.4}, "agreement": "The 5 methods agree in sign, and span 0.5. They share the structures and the model of the water, whose errors aren't in that spread.", "in_another_continuum": {"ωB97M-V in C-PCM": 3.3}}], "free_energy's_parts_kJ_per_mol": {"ωB97M-V energy in a vacuum": -143.2, "ωB97M-V SMD solvation": 121.0, "B3LYP-D4 nuclear motion, with spin and symmetry": 21.1, "total with no outer waters": -1.1, "ωB97M-V change to the model with outer waters": -3.5, "total with 12 outer waters": -4.5}, "species": [{"species": "[Hf(OH)₂(H₂O)₆]²⁺", "spin": "singlet", "coordination_number": 8, "shape": "dodecahedral", "bonds_to_the_centre": [{"donor": "OH", "B3LYP-D4_lengths_Å": [2.014, 2.015], "ωB97M-V_bond_orders": [0.83, 0.83]}, {"donor": "H₂O", "B3LYP-D4_lengths_Å": [2.299, 2.301, 2.313, 2.314, 2.368, 2.37], "ωB97M-V_bond_orders": [0.34, 0.34, 0.34, 0.34, 0.3, 0.3]}], "ωB97M-V_charges_e": {"Hf": 1.75, "H₂O, on average": 0.2, "OH, on average": -0.47}, "most_positive_proton": {"on": "O", "ωB97M-V_charge_e": 0.444, "B3LYP-D4_bond_length_Å": 0.971}, "ωB97M-V_levels_eV": {"highest filled": -10.858, "lowest empty": 0.367}, "ωB97M-V_dipole_D": 13.22, "ωB97M-V_SMD_solvation_energy_kJ_per_mol": -984.5, "CCSD_T1_diagnostic": 0.013, "B3LYP-D4_zero_point_energy_kJ_per_mol": 460.3, "symmetry_number": 1.0, "searched": {"relaxations by the learned potential": 264, "constitutions ranked by DFT": 10, "forms that DFT began to relax": 6}, "other_forms": [{"form": "[Hf(OH)₂(H₂O)₅]²⁺", "spin": "singlet", "shape": "pentagonal bipyramidal", "donors": {"H₂O": 5, "OH": 2}, "free_energy_above_it_with_no_outer_waters_kJ_per_mol": {"ωB97M-V": -10.1, "PBE0-D3(BJ)": -17.0, "r²SCAN-D4": -9.5, "LC-ωPBE-D3(BJ)": -16.7}}, {"form": "[Hf(OH)₂(H₂O)₄]²⁺", "spin": "singlet", "shape": "octahedral", "donors": {"OH": 2, "H₂O": 4}, "free_energy_above_it_with_no_outer_waters_kJ_per_mol": {"ωB97M-V": -8.2, "PBE0-D3(BJ)": -18.9, "r²SCAN-D4": -3.6, "LC-ωPBE-D3(BJ)": -21.2}}], "forms_compared_with_outer_waters": {"about": "Each is from its own search, and as DFT left it. Their free energies are by ωB97M-V and the learned potential's vibrations, and are unsure by about 10 kJ/mol. ", "forms": [{"form": "[Hf(OH)₂(H₂O)₆]²⁺", "spin": "singlet", "shape": "dodecahedral", "donors": {"H₂O": 6, "OH": 2}, "free_energy_kJ_per_mol": 0}, {"form": "[Hf(OH)₂(H₂O)₅]²⁺", "spin": "singlet", "shape": "capped trigonal prismatic", "donors": {"H₂O": 5, "OH": 2}, "free_energy_kJ_per_mol": 2}]}, "its_clusters_with_outer_waters": [{"hydrogen_bonds_given_to_the_outer_waters": 8, "hydrogen_bonds_taken_from_them": 2, "ωB97M-V_charge_on_them_e": 0.48, "B3LYP-D4_bonds_to_the_centre_Å": {"OH": [2.056, 2.064], "H₂O": [2.227, 2.276, 2.305, 2.316, 2.347, 2.364]}, "ωB97M-V_chemical_potential_less_that_with_no_outer_waters_kJ_per_mol": -42.9}, {"hydrogen_bonds_given_to_the_outer_waters": 10, "hydrogen_bonds_taken_from_them": 3, "ωB97M-V_charge_on_them_e": 0.54, "B3LYP-D4_bonds_to_the_centre_Å": {"OH": [2.065, 2.069], "H₂O": [2.242, 2.246, 2.3, 2.319, 2.34, 2.371]}, "ωB97M-V_chemical_potential_less_that_with_no_outer_waters_kJ_per_mol": -46.0}]}, {"species": "C₂H₆O₂", "spin": "singlet", "the_ligands'_movable_protons_are_on": {"alcohol O": 2}, "most_positive_proton": {"on": "O", "ωB97M-V_charge_e": 0.4, "B3LYP-D4_bond_length_Å": 0.97}, "ωB97M-V_most_negative_donor's_charge_e": -0.66, "ωB97M-V_levels_eV": {"highest filled": -10.149, "lowest empty": 1.141}, "ωB97M-V_dipole_D": 3.26, "ωB97M-V_SMD_solvation_energy_kJ_per_mol": -40.4, "CCSD_T1_diagnostic": 0.0103, "B3LYP-D4_zero_point_energy_kJ_per_mol": 222.2, "symmetry_number": 1, "searched": {"relaxations by the learned potential": 132, "constitutions ranked by DFT": 1, "forms that DFT began to relax": 4}, "its_clusters_with_outer_waters": [{"hydrogen_bonds_given_to_the_outer_waters": 2, "hydrogen_bonds_taken_from_them": 3, "ωB97M-V_charge_on_them_e": -0.06, "ωB97M-V_chemical_potential_less_that_with_no_outer_waters_kJ_per_mol": 10.6}, {"hydrogen_bonds_given_to_the_outer_waters": 2, "hydrogen_bonds_taken_from_them": 3, "ωB97M-V_charge_on_them_e": -0.03, "ωB97M-V_chemical_potential_less_that_with_no_outer_waters_kJ_per_mol": 19.2}, {"hydrogen_bonds_given_to_the_outer_waters": 2, "hydrogen_bonds_taken_from_them": 3, "ωB97M-V_charge_on_them_e": -0.04, "ωB97M-V_chemical_potential_less_that_with_no_outer_waters_kJ_per_mol": 11.1}]}, {"species": "[Hf(C₂H₅O₂)(OH)(H₂O)₆]²⁺", "spin": "singlet", "coordination_number": 8, "shape": "dodecahedral", "bonds_to_the_centre": [{"donor": "alcohol O of C₂H₅O₂", "B3LYP-D4_lengths_Å": [1.973], "ωB97M-V_bond_orders": [0.9]}, {"donor": "OH", "B3LYP-D4_lengths_Å": [2.019], "ωB97M-V_bond_orders": [0.82]}, {"donor": "H₂O", "B3LYP-D4_lengths_Å": [2.299, 2.309, 2.32, 2.324, 2.377, 2.423], "ωB97M-V_bond_orders": [0.34, 0.34, 0.34, 0.33, 0.29, 0.26]}], "ωB97M-V_charges_e": {"Hf": 1.72, "C₂H₅O₂": -0.28, "H₂O, on average": 0.17, "OH": -0.48}, "the_ligands'_movable_protons_are_on": {"alcohol O": 1}, "most_positive_proton": {"on": "O", "ωB97M-V_charge_e": 0.443, "B3LYP-D4_bond_length_Å": 0.972}, "ωB97M-V_levels_eV": {"highest filled": -10.226, "lowest empty": 0.425}, "ωB97M-V_dipole_D": 11.3, "ωB97M-V_SMD_solvation_energy_kJ_per_mol": -873.1, "CCSD_T1_diagnostic": 0.013, "B3LYP-D4_zero_point_energy_kJ_per_mol": 625.4, "symmetry_number": 0.5, "searched": {"relaxations by the learned potential": 176, "constitutions ranked by DFT": 23, "forms that DFT began to relax": 9}, "other_forms": [{"form": "[Hf(C₂H₅O₂)(OH)(H₂O)₅]²⁺", "spin": "singlet", "shape": "pentagonal bipyramidal", "donors": {"alcohol O of C₂H₅O₂": 1, "H₂O": 5, "OH": 1}, "the_ligands'_movable_protons_are_on": {"alcohol O": 1}, "free_energy_above_it_with_no_outer_waters_kJ_per_mol": {"ωB97M-V": -7.5, "PBE0-D3(BJ)": -14.0, "r²SCAN-D4": -7.6, "LC-ωPBE-D3(BJ)": -14.0}}, {"form": "[Hf(C₂H₅O₂)(OH)(H₂O)₄]²⁺", "spin": "singlet", "shape": "octahedral", "donors": {"alcohol O of C₂H₅O₂": 1, "H₂O": 4, "OH": 1}, "the_ligands'_movable_protons_are_on": {"alcohol O": 1}, "free_energy_above_it_with_no_outer_waters_kJ_per_mol": {"ωB97M-V": -4.8, "PBE0-D3(BJ)": -15.9, "r²SCAN-D4": -2.4, "LC-ωPBE-D3(BJ)": -17.1}}], "B3LYP-D4_harmonic_wavenumbers_cm⁻¹": "14 75 90 100 109 126 136 138 159 169 172 182 189 193 200 210 220 231 237 246 253 272 278 286 294 300 310 321 322 344 353 376 392 397 416 423 435 527 557 565 582 597 603 617 627 660 818 874 885 923 1052 1108 1138 1202 1258 1307 1383 1430 1453 1460 1535 1552 1560 1576 1603 1643 3003 3039 3054 3108 3341 3469 3737 3742 3742 3752 3793 3795 3797 3813 3824 3824 3826 3833", "B3LYP-D4_atoms_Å": "Hf 0.000 0.000 0.000; O -1.948 -0.520 -3.206; C -1.393 -1.850 -3.271; C -1.179 -2.379 -1.864; O -0.283 -1.602 -1.116; H -2.088 -2.516 -3.805; H -0.438 -1.815 -3.821; H -2.155 -2.436 -1.347; H -0.795 -3.411 -1.956; O 2.107 0.672 -0.665; O -0.063 1.068 -2.123; O 1.571 -1.538 0.752; O 1.225 0.812 1.927; O -1.022 -0.506 1.666; O -0.477 2.233 0.266; O -2.219 0.275 -0.619; H -2.370 -0.291 -4.048; H 2.274 1.621 -0.789; H 2.865 0.322 -0.169; H -0.707 0.593 -2.706; H 0.784 1.052 -2.595; H 1.290 -2.458 0.617; H 1.826 -1.451 1.685; H 1.832 1.566 1.854; H 0.662 0.984 2.698; H -1.937 -0.797 1.548; H -0.481 2.762 -0.549; H -0.036 2.763 0.950; H -2.416 0.078 -1.564; H -2.639 1.124 -0.408", "forms_compared_with_outer_waters": {"about": "Each is from its own search, and as DFT left it. Their free energies are by ωB97M-V and the learned potential's vibrations, and are unsure by about 10 kJ/mol. ", "forms": [{"form": "[Hf(C₂H₅O₂)(OH)(H₂O)₆]²⁺", "spin": "singlet", "shape": "dodecahedral", "donors": {"alcohol O of C₂H₅O₂": 1, "H₂O": 6, "OH": 1}, "the_ligands'_movable_protons_are_on": {"alcohol O": 1}, "free_energy_kJ_per_mol": 0}, {"form": "[Hf(C₂H₅O₂)(OH)(H₂O)₅]²⁺", "spin": "singlet", "shape": "pentagonal bipyramidal", "donors": {"alcohol O of C₂H₅O₂": 1, "H₂O": 5, "OH": 1}, "the_ligands'_movable_protons_are_on": {"alcohol O": 1}, "free_energy_kJ_per_mol": 13}]}, "its_clusters_with_outer_waters": [{"hydrogen_bonds_given_to_the_outer_waters": 10, "hydrogen_bonds_taken_from_them": 3, "ωB97M-V_charge_on_them_e": 0.54, "B3LYP-D4_bonds_to_the_centre_Å": {"alcohol O of C₂H₅O₂": [2.047], "OH": [2.065], "H₂O": [2.225, 2.247, 2.296, 2.331, 2.375, 2.385]}, "ωB97M-V_chemical_potential_less_that_with_no_outer_waters_kJ_per_mol": -43.3}], "the_first_cluster's_B3LYP-D4_atoms_Å": "Hf 0.000 0.000 0.000; O -1.989 -0.774 -3.168; C -1.465 -2.109 -3.127; C -1.158 -2.515 -1.694; O -0.158 -1.727 -1.087; H -2.206 -2.812 -3.542; H -0.551 -2.163 -3.742; H -2.086 -2.480 -1.097; H -0.827 -3.569 -1.720; O 2.031 0.731 -0.625; O -0.047 0.813 -2.242; O 1.488 -1.541 0.920; O 1.079 0.879 1.924; O -1.120 -0.620 1.620; O -0.491 2.164 0.164; O -2.197 0.127 -0.654; H -2.404 -0.593 -4.050; H 2.143 1.689 -0.864; H 2.826 0.451 -0.109; H -0.759 0.320 -2.725; H 0.784 0.605 -2.752; H 1.504 -2.340 0.371; H 2.430 -1.259 1.035; H 1.469 1.789 1.806; H 0.500 0.944 2.711; H -2.004 -0.922 1.368; H -0.650 2.755 -0.603; H -0.992 2.515 0.953; H -2.411 -0.080 -1.591; H -2.758 0.885 -0.338; O 2.238 3.365 -1.149; H 2.964 3.705 -1.693; H 1.405 3.605 -1.615; O 0.078 5.053 2.622; H 0.244 5.376 3.522; H -0.057 5.856 2.092; O 2.139 3.352 1.660; H 2.192 3.481 0.688; H 1.451 3.979 1.969; O -1.076 0.923 3.730; H -1.229 0.226 3.025; H -1.261 0.512 4.587; O 2.132 -2.277 -2.409; H 1.297 -2.090 -1.893; H 1.949 -3.078 -2.923; O 2.056 0.096 -3.776; H 2.870 0.589 -3.595; H 2.193 -0.791 -3.360; O -3.138 -0.335 -5.575; H -3.941 0.208 -5.520; H -2.564 0.140 -6.196; O -3.726 2.086 0.401; H -3.160 2.558 1.050; H -4.032 2.772 -0.211; O -1.845 3.082 2.257; H -1.641 2.388 2.928; H -1.264 3.847 2.471; O -0.300 3.505 -2.191; H -0.299 2.569 -2.502; H -0.862 4.009 -2.798; O 3.974 -0.531 0.721; H 4.380 -1.130 0.038; H 4.665 -0.282 1.351; O 4.628 -2.225 -1.250; H 5.222 -1.884 -1.936; H 3.736 -2.262 -1.676"}], "run_times": ["a search by a learned potential (OrbMol-v2, with a cheap continuum), with single points by B3LYP-D4 in C-PCM water in PySCF, 3 runs (3 to 23 atoms): 18 to 233 s each on 8 vCPUs (AMD EPYC).", "relaxation of the likeliest forms by B3LYP-D4 in C-PCM water, in PySCF, 2 runs (23 to 30 atoms): 724 to 755 s each on 8 vCPUs (AMD EPYC).", "a search by a learned potential (OrbMol-v2, with a cheap continuum), with single points and forces by B3LYP-D4 in C-PCM water in PySCF, 2 runs (26 to 30 atoms): 287 to 884 s each on 8 vCPUs (AMD EPYC).", "relaxation of the likeliest forms by B3LYP-D4 in C-PCM water, in PySCF, 2 runs (3 to 10 atoms): 17 to 72 s each on 4 vCPUs (AMD EPYC).", "vibrations by B3LYP-D4 in C-PCM water, in PySCF, 2 runs (3 to 10 atoms): 5 to 59 s each on 4 vCPUs (AMD EPYC).", "def2-TZVPD single points in PySCF, in four functionals in SMD water, and in ωB97M-V also in C-PCM and a vacuum, 11 runs (3 to 27 atoms): 11 to 1,196 s each on 4 vCPUs (AMD EPYC, Intel Xeon).", "vibrations by B3LYP-D4 in C-PCM water, in PySCF, 6 runs (17 to 30 atoms): 295 to 1,953 s each on 16 vCPUs (AMD EPYC, Intel Xeon).", "a search of outer waters by a learned potential (OrbMol-v2, with a cheap continuum), 9 runs (46 to 66 atoms): 451 to 1,365 s each on 32 vCPUs (AMD EPYC, Intel Xeon).", "relaxation with outer waters by B3LYP-D4 in C-PCM water, in PySCF, 13 runs (46 to 63 atoms): 384 to 1,459 s each on 16 vCPUs (AMD EPYC, Intel Xeon).", "a search of outer waters by a learned potential (OrbMol-v2, with a cheap continuum), with a closed-shell stand-in for the centre, 6 runs (56 to 66 atoms): 1,150 to 1,968 s each on 32 vCPUs (AMD EPYC, Intel Xeon).", "def2-TZVPD single points in PySCF, in three functionals in SMD water, 5 runs (46 to 56 atoms): 429 to 1,495 s each on 16 vCPUs (AMD EPYC, Intel Xeon).", "def2-TZVPD single points in PySCF, in three functionals in SMD water, 4 runs (59 to 66 atoms): 909 to 1,282 s each on 32 vCPUs (AMD EPYC, Intel Xeon).", "vibrations with outer waters by B3LYP-D4 in C-PCM water, in PySCF, 13 runs (46 to 66 atoms): 1,143 to 5,003 s each on 32 vCPUs (AMD EPYC, Intel Xeon).", "def2-TZVPD single points in PySCF, in four functionals in SMD water, and in ωB97M-V also in C-PCM and a vacuum (30 atoms): 562 s on 8 vCPUs (AMD EPYC).", "relaxation with outer waters by B3LYP-D4 in C-PCM water, in PySCF, 2 runs (66 atoms): 944 to 1,050 s each on 32 vCPUs (Intel Xeon)."]}